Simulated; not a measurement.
{"formula": "LiNbO3", "space_group": "R3c", "property": "relaxed structure and ground state", "method": {"name": "PBE+D3", "program": "dft", "in_general": "The crystal is relaxed with density functional theory in a plane-wave PAW code, using PBE+D3, with spin. That is PBE, a GGA functional, with the D3(BJ) correction for dispersion forces. DFT starts from a learned potential's guess (PET-MAD or PET-OMat) where that lies near the starting structure, and from the starting structure too where the guess goes far. A few collinear magnetic orders are tried wherever a moment survives, and the relaxation keeps the starting symmetry unless such an order lowers it. All this is at 0 K, for perfectly ordered crystals, without zero-point energy, spin–orbit coupling or a Hubbard U."}, "values": {"volume_Å3_per_atom": 10.55, "density_g_per_cm3": 4.65, "formation_energy_eV_per_atom": -2.611, "band_gap_eV": 3.55, "least_direct_gap_eV": 3.63, "magnetic_order": "none"}, "structure": {"cell": {"a": 5.13, "c": 13.89}, "sites": [["Li", "6a", 0, 0, 0], ["Nb", "6a", 0, 0, 0.2183], ["O", "18b", 0.0422, 0.3438, 0.2815]], "relaxed_in": "PBE+D3", "starting_structure": "a measured one from the Crystallography Open Database", "before_relaxation": {"space_group": "R3c", "cell": {"a": 5.151, "c": 13.865}, "sites": [["Li", "6a", 0, 0, 0], ["Nb", "6a", 0, 0, 0.2171], ["O", "18b", 0.0478, 0.3428, 0.2812]]}}, "measured": ["Measured at 300 K: a = 5.151 Å and c = 13.865 Å (Boysen and Altorfer, Acta Crystallographica B, 1994; COD 2101175). The relaxed volume is 0.6% smaller. In the measured cell, the relaxed fractional coordinates put every atom within 0.04 Å of its measured place."], "notes_on_the_results": {"notes": ["Relaxed LiNbO₃: space group R3c, 10 atoms in the primitive cell, 10.55 Å³ per atom, 4.65 g/cm³", "Neighbours: Li has 6 O (3 at 2.03 and 3 at 2.25 Å) [LiO₆ octahedron, uneven bonds, angles 75 to 108°]. Nb has 6 O (3 at 1.88 and 3 at 2.14 Å) [NbO₆ octahedron, uneven bonds, angles 80 to 100°]. O has 2 Nb at 1.88 and 2.14 Å and 2 Li at 2.03 and 2.25 Å. The shortest Li–Nb distance is 3.03 Å, Li–Li 3.76 Å and Nb–Nb 3.76 Å.", "Formation energy: −2.611 eV per atom, from bcc Li (space group Im-3m), bcc Nb (space group Im-3m) and O₂ molecules.", "Magnetism: no moments survive from a start with parallel spins.", "Band gap (PBE+D3): 3.55 eV, indirect, from a point near k = (0, 0, 0.43) to a point near k = (0.23, 0.38, 1). The least direct gap is 3.63 eV, at Γ. Here k is in the reciprocal axes of the conventional cell."]}, "run_times": {"this_calculation": ["PBE+D3 single point, 2 runs (10 atoms): 2 s (432 k-points) and 7 s (108 k-points, spin-polarised) on 4 vCPUs.", "PBE+D3 relaxation (10 atoms, 108 k-points, 7 steps): 25 s on 4 vCPUs (Intel Xeon).", "PBE+D3 single point with band energies, 2 runs (10 atoms, 108 k-points): 4 s (bands at 29 k-points) and 10 s (bands at 66 k-points) on 4 vCPUs.", "s-dftd3, D3 dispersion energies at several volumes (10 atoms): 1 s on 4 vCPUs (AMD EPYC).", "Together these used 3.3 vCPU-minutes."]}}